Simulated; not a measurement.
{"formula": "Zr3NiIr2InGa2", "space_group": "Amm2", "property": "orbital make-up of the electronic states", "method": {"name": "r²SCAN, with Löwdin's projections of the states", "program": "our DFT code", "known_error": "In our tests on 61 crystals, our DFT code and VASP agreed within 0.05 eV on a centre and 1 point on a share nine times in ten, but another choice of orbitals often changes a share by 10 to 60% of itself, and typically moves a centre by 0.1 eV, or by 0.3 for an early metal's d and 0.7 for a metal's p."}, "notes": ["Our DFT code projects the states on free atoms' orbitals, made orthogonal by Löwdin's method, and our own script averages over energy, so counts and shares are approximate.", "A shell's centre is the mean energy of the middle 80% of its filled states, over all its element's atoms, and its marks are the means around their 10% and 90% points. Its count includes its share of the bonds, so a formally empty shell has one too.", "Energies are from the Fermi level, and states are counted down to −12 eV, or −17 for Zr 4d, In 5s, In 5p, Ga 4s and Ga 4p. A shell may have gaps between its marks, so its centre is a mean and needn't be a level. Weight in a distant band can pull a mark far out, and the centre too.", "Densities of states are of both spins, and are converged to about 5%, except beside narrow peaks and in dips. Those at the Fermi level are averaged over about 0.1 eV, so beside a steep edge they take in its tail.", "The rest of the states lies in shells that aren't named, such as most elements' outer s, or in no orbital, as between the atoms. Most metals' empty p shells aren't projected on, so their neighbours' counts and shares take in part of that weight.", "These states are calculated without spin–orbit coupling, which would split In 5p and Ir 5d."], "values": {"filled_shells": {"Zr 4d": {"electrons_per_atom": 3.0, "centre_eV": -2.66, "lower_mark_eV": -5.6, "upper_mark_eV": -0.5}, "Ni 3d": {"electrons_per_atom": 8.9, "centre_eV": -1.99, "lower_mark_eV": -3.0, "upper_mark_eV": -1.0}, "Ir 5d": {"electrons_per_atom": 8.0, "centre_eV": -3.13, "lower_mark_eV": -4.5, "upper_mark_eV": -1.6}, "In 5s": {"electrons_per_atom": 1.1, "centre_eV": -6.27, "lower_mark_eV": -8.5, "upper_mark_eV": -2.3}, "In 5p": {"electrons_per_atom": 2.4, "centre_eV": -3.02, "lower_mark_eV": -6.7, "upper_mark_eV": -0.5}, "Ga 4s": {"electrons_per_atom": 1.2, "centre_eV": -6.9, "lower_mark_eV": -8.9, "upper_mark_eV": -2.7}, "Ga 4p": {"electrons_per_atom": 2.4, "centre_eV": -3.03, "lower_mark_eV": -6.3, "upper_mark_eV": -0.5}}, "states_at_the_fermi_level_per_eV_per_atom": 0.43, "mean_states_per_eV_per_atom_in_ranges_from_the_fermi_level": {"−1.5 to 0 eV": 0.65, "−0.3 to 0 eV": 0.55, "0 to 0.3 eV": 0.26, "0 to 1.5 eV": 0.43}, "shares_at_the_fermi_level_percent": {"Zr 4d": 36, "Ir 5d": 24, "Ga 4p": 16, "In 5p": 9, "Ni 3d": 8, "Ga 4s": 1, "the rest": 7}, "states_at_the_fermi_level_per_eV_per_atom_of_its_element": {"Zr 4d": 0.46, "Ni 3d": 0.32, "Ir 5d": 0.46, "In 5s": 0.015, "In 5p": 0.33, "Ga 4s": 0.017, "Ga 4p": 0.3}}, "structure": {"cell": {"a": 3.327, "b": 12.707, "c": 7.344}, "sites": [["Zr", "2a", 0, 0, 0], ["Zr", "4d", 0, 0.2034, 0.415], ["Ni", "2a", 0, 0, 0.634], ["Ir", "4e", 0.5, 0.1684, 0.1069], ["In", "2b", 0.5, 0, 0.3583], ["Ga", "4e", 0.5, 0.1306, 0.7398]], "relaxed_in": "r²SCAN", "starting_structure": "a calculated one from the Open Quantum Materials Database"}, "ground_state": {"method": "r²SCAN", "program": "our DFT code", "energy_above_hull_meV_per_atom": 0, "magnetic_order": "none"}, "notes_on_the_results": {"notes": ["Within 1.5 eV of the Fermi level the density of states, per eV and atom and averaged over about 0.1 eV, is highest (0.89) at +1.25 eV. It stays above half of that from +0.93 to +1.43 eV. Within 1.5 eV of the Fermi level it is lowest (0.22) at +0.35 eV."]}, "run_times": {"this_property": ["Our DFT code, r²SCAN single point with density of states (9 atoms, 396 k-points, 2,420-point k-mesh for the density of states): 54 s on 16 vCPUs (AMD EPYC)."]}}